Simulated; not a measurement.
{"formula": "RaFeN3", "space_group": "Cmcm", "property": "electric field gradients and quadrupole couplings", "method": {"name": "r²SCAN", "program": "dft", "known_error": "In our tests on 74 crystals, none a known magnet or with a U, 83 quadrupole couplings lay typically 10% from the measured ones, but small ones can be far off, and in four salts with nearly degenerate d orbitals Fe's Mössbauer splittings were mostly 1.6 to 3 times too large."}, "notes": ["The gradients are for atoms at rest. Vzz is the tensor's principal value of largest size. A coupling is the size of eQVzz/h, for the isotope's tabulated quadrupole moment Q (Stone, IAEA, INDC(NDS)-0833, 2021). A site's number counts its element's sites in the structure's order.", "We haven't compared a gradient at Ra with measurement, so the known error doesn't cover it.", "The gradients are those of the magnetic state, whose order, uneven filling of the orbitals or slight distortion can give a site a gradient or an asymmetry that the structure's symmetry forbids. Where it makes a site's atoms differ, the largest is given. An NQR line leaves out the hyperfine field of that order, which would split it.", "The values leave out spin–orbit coupling.", "The remaining notes are on the crystal's structure and ground state.", "Nearly all the compounds of Ra from which the hull is built are copies of like elements' compounds, so a missing competing phase is likelier than usual.", "r²SCAN can choose the wrong magnetic order, or give one to a crystal that really has none."], "caution": "The crystal's structure or ground state is in some doubt; see the notes after the results.", "values": {"sites": {"Ra": {"Vzz_1e21_V_per_m2": -7.86, "asymmetry": 0.13}, "Fe": {"Vzz_1e21_V_per_m2": -4.34, "asymmetry": 0.04}, "N1": {"Vzz_1e21_V_per_m2": -1.52, "asymmetry": 0.56, "Vzz_axis": "at 81° to its shortest bond (to Fe)", "isotope": "14N", "quadrupole_coupling_size_MHz": 0.753, "highest_NQR_line_MHz": 0.669}, "N2": {"Vzz_1e21_V_per_m2": 1.18, "asymmetry": 0.36, "Vzz_axis": "at 44° to its shortest bond (to N)", "isotope": "14N", "quadrupole_coupling_size_MHz": 0.584, "highest_NQR_line_MHz": 0.49}}}, "structure": {"cell": {"a": 4.206, "b": 12.94, "c": 5.89}, "sites": [["Ra", "4c", 0, 0.377, 0.25], ["Fe", "4c", 0, 0.0834, 0.25], ["N", "4a", 0, 0, 0], ["N", "8g", 0.1466, 0.6724, 0.25]], "relaxed_in": "r²SCAN", "starting_structure": "a guess, made by putting other elements into another crystal's structure, with its cell estimated from like compounds, by learned potentials and a fit to DFT's volumes"}, "ground_state": {"method": "r²SCAN", "program": "dft", "energy_above_hull_meV_per_atom": 0, "magnetic_order": "antiferromagnetic"}, "notes_on_the_results": {"notes": ["By Löwdin's projections, N1's p orbital along the axis of Vzz holds 1.47 electrons, and the two across it 1.40 each on average; N2's p orbital along the axis of Vzz holds 1.23 electrons, and the two across it 1.31 each on average. These counts move charge from anions to cations, so they compare only between sites with like neighbours, and to about 0.03 electron. In our tests an imbalance of under 0.2 electron followed the gradient poorly.", "The remaining notes are on the crystal's structure and ground state.", "Without a U, the gap in r²SCAN of a compound with moments on an open d shell can be several times too narrow."]}, "run_times": {"this_property": ["r²SCAN single point with electric field gradients (10 atoms, 240 k-points, spin-polarised): 85 s on 4 vCPUs (Intel Xeon).", "r²SCAN single point (10 atoms, 240 k-points, spin-polarised): 2.3 min on 4 vCPUs (Intel Xeon).", "Together these used 15 vCPU-minutes."]}}